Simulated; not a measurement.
{"formula": "VWFe4", "space_group": "P-3m1", "property": "magnetic ground state among collinear orders", "method": {"name": "r²SCAN", "program": "dft", "known_error": "On metals of V to Ni other than oxides and halides in our tests, it told rightly whether a magnet has a net moment or is an antiferromagnet in 82 of 96, made strong magnets' net moments 14% too large on average, and gave moments to 13 of 22 that have no magnetic order. Its competing phases and elements may have used any of our builds. Put on one zero, their energies agreed within 0.13 meV per atom in nine of ten, but about one magnetic run in fifty ended in another state."}, "notes": ["The moments are spins alone, and a site's is that within a sphere whose radius is about 0.4 of its atom's shortest bond.", "A label such as Fe1 counts that element's sites, in the structure's order.", "The values with spin–orbit coupling rest on a further run, with no atom moved and the spins started along c. All the others leave it out.", "Moments that are too large can reverse the polarisation's sign, as they do in iron.", "r²SCAN puts the magnetic metals Cr, Fe and Co too low in energy beside many of their compounds, so one that has been made can seem unstable, most of all where that element is among its competing phases.", "In our tests r²SCAN made most magnetic metals' net moments too large, a few by over half. A weak moment can be several times too large, and even a large one may not be real."], "caution": "Some of these results are doubtful; see the notes after them.", "values": {"magnetic_order": "ferrimagnetic", "kind_of_order_is_decided_in_this_method": true, "net_moment_μB_per_formula_unit": 7.28, "magnetisation_T": 1.11, "site_moments_μB": {"V": -2.08, "W": 0.13, "Fe1": 2.37, "Fe2": 2.6, "Fe3": 2.48}, "spin_polarisation_at_fermi_level_percent": -30, "with_spin_orbit": {"sizes_of_spin_moments_μB": {"V": 2.08, "Fe": {"from": 2.37, "to": 2.59}}, "net_spin_moment_μB_per_formula_unit": 7.24}, "without_it_on_the_same_k_points": {"sizes_of_spin_moments_μB": {"V": 2.08, "Fe": {"from": 2.37, "to": 2.6}}, "net_spin_moment_μB_per_formula_unit": 7.26}, "list_of_orders": [{"order": "the ground state's order (spins opposed in none of the Fe1–Fe3 pairs at 2.37 Å, none of the Fe2–Fe3 pairs at 2.41 Å, all of the Fe3–V pairs at 2.75 Å and none of the Fe1–Fe2 pairs at 3.88 Å)", "energy_meV_per_magnetic_atom": 0}, {"order": "spins opposed in none of the Fe1–Fe3 pairs at 2.37 Å, half of the Fe2–Fe3 pairs at 2.41 Å, all of the Fe3–V pairs at 2.75 Å and half of the Fe1–Fe2 pairs at 3.88 Å", "energy_meV_per_magnetic_atom": 21}, {"order": "spins opposed in none of the Fe1–Fe3 pairs at 2.37 Å, none of the Fe2–Fe3 pairs at 2.41 Å, half of the Fe3–V pairs at 2.75 Å and none of the Fe1–Fe2 pairs at 3.88 Å (1.1 μB on V)", "energy_meV_per_magnetic_atom": 28}]}, "structure": {"cell": {"a": 4.776, "c": 7.755}, "sites": [["V", "2d", "1/3", "2/3", 0.0708], ["W", "2d", "1/3", "2/3", 0.4492], ["Fe", "1a", 0, 0, 0], ["Fe", "1b", 0, 0, 0.5], ["Fe", "6i", 0.1691, 0.8309, 0.7529]], "relaxed_in": "r²SCAN", "starting_structure": "a guess, made by putting other elements into another crystal's structure, and relaxing or resizing it with learned potentials"}, "ground_state": {"method": "r²SCAN", "program": "dft", "energy_above_hull_meV_per_atom": 192}, "notes_on_the_results": {"notes": ["By their coarse meshes of k-points, the list's energies can be several meV off.", "The polarisation is averaged over about 0.1 eV, and is negative since it favours the minority spin.", "Spins are parallel out to 2.42 Å, and opposed in all of the Fe3–V pairs at 2.75 Å and in all of the Fe1–V pairs at 2.81 Å.", "This is the lowest state found from 88 collinear starts. The list's distances and energies, per V or Fe atom, are from rougher runs with fewer k-points, on the structure relaxed from parallel spins. Some spins of a parallel start turned over by themselves, so there is no relaxed parallel state to compare with. The list leaves out further states, from +55 up."]}}